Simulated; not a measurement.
{"material": "amorphous Al₅₆Hf₃₄Ti₁₀ oxide", "family": "amorphous high-κ oxides", "design": {"base": "Al", "second": "Ti", "second_percent": 10, "third": "Hf", "third_percent": 34, "fourth": null, "fourth_percent": 0, "nitrogen": 0}, "nominal_atomic_percent": {"Al": 20.59, "Hf": 12.5, "O": 63.24, "Ti": 3.68}, "method": "One cell of this glass, which learned potentials quenched from the melt and DFT then relaxed. One cell's values scatter about the glass's. Springs kept the hot anions from pairing. So fast a quench leaves more disorder than a real glass has, and the composition may really crystallise or unmix. VASP then calculated the cells in r²SCAN+rVV10 at one k-point, without spin. A learned potential proposes how the ions follow a strain or a field, and directions in which it slides are pinned. That can leave one cell's modulus a fifth too high. The moduli are Voigt's averages, an upper bound. Neighbours are counted within 1.32 times the cation's usual distance to its three nearest anions, and their means are over the cations. The mean bond length averages each kind of bond's median. The formation energy is from the elements' crystals and molecules, with no correction. The electrons' responses are plain r²SCAN's. The spectrum is of independent electrons on a finer mesh, with the empty bands raised by HSE06's shift. Tauc's line is fitted where α is 30,000 to 100,000 per cm, and no gap is given where it ends well below the cells' lowest transitions. The index is at 633 nm, from ε∞ in a finite field, with that spectrum's dispersion.", "check_against_measurements": {"summary": "Against measurements on dense films and bulk glasses of oxides and oxynitrides, this method's mean error, and its root-mean-square error in a change, were: density 1% low and 5% (45 cases); Young's modulus 18% low and 21% (29 cases); index 1% high and 3% (34 cases); dielectric constant κ 3% low and 37% (76 cases); Tauc gap 13% low and 23% (31 cases, and 1 with no value). Over amorphous materials of all sorts, they were 1% high and 2% for 50 bond lengths, and 1% high and 13% for 53 coordination numbers. No formation energy or thermal conductivity was compared.", "properties": {"density": {"bar": "met", "least_change_taken_as_resolved": "12%"}, "Young's modulus": {"bar": "missed, with an error in a change of 21% (23% among films), against a bar of 11% and 64% for predicting no change", "least_change_taken_as_resolved": "26%"}, "refractive index": {"bar": "missed, with an error in a change of 4.1% among films, against a bar of 3.5% and 19% for predicting no change", "least_change_taken_as_resolved": "7%"}, "dielectric constant κ": {"bar": "missed, with an error in a change of 37% (45% among films), against a bar of 15% and 90% for predicting no change", "least_change_taken_as_resolved": "57%"}, "Tauc gap": {"bar": "missed, with an error in a change of 23%, against a bar of 9% and 39% for predicting no change", "least_change_taken_as_resolved": "26%"}, "mean bond length": {"bar": "missed, with an error in a change of 2.7% among films, against a bar of 2% and 22% for predicting no change", "least_change_taken_as_resolved": "4%"}, "mean coordination number": {"bar": "missed, with an error in a change of 13% (15% among films), against a bar of 10% and 69% for predicting no change", "least_change_taken_as_resolved": "17%"}}}, "atoms_in_the_cell": {"Al": 20, "Hf": 12, "O": 62, "Ti": 4}, "density_g_per_cm3": 5.879, "youngs_modulus_gpa": 175.377, "mean_coordination": 5.472, "mean_bond_length_angstrom": 1.954, "formation_energy_ev_per_atom": -3.432, "static_dielectric_constant": 13.112, "refractive_index": 1.934, "tauc_gap_ev": 4.687, "bulk_modulus_gpa": 149.379, "shear_modulus_gpa": 67.229, "electronic_dielectric_constant": 3.639, "hse06_gap_between_levels_at_gamma_ev": 4.477, "failures": [], "structure_from_the_learned_potential": {"cubic_cell_side_angstrom": 10.322, "positions_angstrom": {"Al": [[4.081, 2.914, 5.798], [5.835, 10.315, 0.342], [7.649, 7.752, 7.508], [1.598, 1.174, 7.408], [2.951, 5.066, 8.07], [2.16, 2.725, 10.32], [7.768, 0.102, 8.602], [9.942, 1.689, 5.138], [8.14, 10.079, 6.003], [0.922, 3.321, 2.567], [6.816, 0.176, 3.201], [5.828, 5.004, 6.717], [2.978, 8.673, 4.013], [0.233, 8.787, 4.504], [8.993, 5.54, 9.545], [6.852, 2.36, 6.095], [10.092, 2.93, 8.224], [2.446, 1.146, 4.35], [9.065, 4.198, 4.465], [4.983, 4.918, 4.036]], "Hf": [[7.938, 4.714, 1.831], [9.084, 1.607, 0.865], [5.078, 7.773, 8.839], [4.277, 2.249, 2.154], [2.369, 8.035, 7.078], [5.297, 7.791, 1.801], [1.852, 5.818, 4.782], [0.82, 6.673, 1.73], [7.338, 7.134, 4.467], [6.707, 3.178, 9.473], [10.317, 8.863, 9.164], [3.942, 5.071, 0.964]], "O": [[5.647, 0.726, 1.967], [7.526, 2.815, 1.204], [7.442, 4.972, 10.107], [5.753, 6.114, 5.19], [4.221, 4.235, 7.196], [8.457, 6.715, 6.2], [9.554, 10.285, 4.987], [3.605, 8.749, 2.36], [2.654, 4.334, 9.629], [1.731, 9.816, 4.668], [8.863, 7.076, 8.721], [2.633, 1.749, 6.136], [1.342, 2.238, 8.808], [9.107, 8.064, 3.619], [5.763, 3.659, 5.271], [0.922, 7.276, 8.373], [8.925, 9.26, 7.525], [1.771, 5.554, 6.836], [9.677, 5.397, 0.868], [3.944, 2.141, 4.098], [5.17, 1.543, 6.558], [7.666, 1.047, 7.125], [0.589, 7.666, 5.885], [10.273, 5.054, 5.374], [3.466, 6.764, 8.272], [6.572, 1.091, 9.58], [5.314, 3.992, 2.517], [4.26, 9.812, 4.729], [6.68, 8.989, 8.531], [1.439, 9.785, 7.815], [8.373, 0.166, 2.272], [6.87, 0.717, 4.843], [6.856, 8.926, 0.783], [2.435, 6.461, 0.824], [3.394, 1.38, 0.261], [6.233, 6.518, 7.745], [7.298, 6.788, 2.105], [1.125, 5.091, 2.978], [3.348, 4.533, 4.726], [9.738, 8.037, 0.853], [2.65, 0.783, 2.539], [0.606, 2.374, 1.03], [1.385, 7.672, 3.422], [6.864, 3.693, 7.508], [8.832, 2.574, 9.367], [9.059, 0.053, 9.863], [7.818, 5.21, 3.857], [1.42, 9.474, 0.242], [2.664, 3.488, 1.72], [5.008, 3.524, 0.08], [5.131, 6.562, 0.18], [0.046, 1.877, 6.824], [4.473, 6.235, 2.768], [8.512, 2.75, 5.242], [9.415, 3.551, 2.816], [6.929, 8.728, 5.962], [9.876, 4.698, 8.227], [3.118, 7.408, 5.269], [4.473, 9.213, 0.07], [6.5, 8.738, 3.323], [4.2, 9.07, 7.361], [0.927, 2.195, 4.03]], "Ti": [[8.31, 8.489, 1.881], [5.262, 10.078, 6.105], [10.148, 6.249, 7.005], [2.876, 10.039, 1.038]]}}, "structure_relaxed_by_dft": {"cubic_cell_side_angstrom": 10.297, "positions_angstrom": {"Al": [[4.089, 2.936, 5.768], [5.808, 10.271, 0.318], [7.641, 7.734, 7.514], [1.619, 1.18, 7.38], [2.948, 5.068, 8.023], [2.183, 2.702, 10.28], [7.76, 0.121, 8.588], [9.952, 1.663, 5.117], [8.125, 10.055, 6.0], [0.923, 3.282, 2.549], [6.773, 0.173, 3.201], [5.846, 4.997, 6.696], [2.963, 8.655, 4.002], [0.236, 8.757, 4.487], [8.914, 5.51, 9.577], [6.874, 2.366, 6.072], [10.063, 2.921, 8.215], [2.53, 1.141, 4.32], [9.119, 4.153, 4.409], [4.997, 4.905, 4.014]], "Hf": [[7.705, 4.607, 1.898], [9.071, 1.629, 0.899], [5.057, 7.779, 8.794], [4.365, 2.316, 2.097], [2.349, 8.025, 7.05], [5.274, 7.749, 1.808], [1.855, 5.802, 4.76], [0.698, 6.623, 1.764], [7.347, 7.125, 4.469], [6.65, 3.151, 9.45], [10.284, 8.849, 9.162], [3.811, 5.138, 0.879]], "O": [[5.622, 0.697, 1.944], [7.443, 2.718, 1.158], [7.353, 4.933, 10.118], [5.754, 6.109, 5.146], [4.239, 4.236, 7.194], [8.452, 6.702, 6.208], [9.527, 10.241, 4.97], [3.598, 8.718, 2.364], [2.638, 4.325, 9.574], [1.717, 9.807, 4.623], [8.815, 7.051, 8.748], [2.659, 1.757, 6.105], [1.354, 2.239, 8.776], [9.107, 8.019, 3.584], [5.783, 3.668, 5.282], [0.895, 7.268, 8.333], [8.908, 9.24, 7.523], [1.781, 5.557, 6.809], [9.56, 5.375, 0.925], [4.006, 2.193, 4.055], [5.175, 1.556, 6.55], [7.671, 1.062, 7.11], [0.594, 7.631, 5.855], [10.272, 5.007, 5.394], [3.439, 6.761, 8.261], [6.513, 1.079, 9.518], [5.63, 3.988, 2.586], [4.198, 9.875, 4.701], [6.666, 8.981, 8.518], [1.444, 9.768, 7.794], [8.332, 0.143, 2.27], [6.849, 0.724, 4.842], [6.811, 8.873, 0.774], [2.284, 6.456, 0.777], [3.431, 1.391, 0.239], [6.22, 6.506, 7.715], [7.213, 6.765, 2.144], [1.051, 5.031, 3.002], [3.369, 4.525, 4.722], [9.705, 8.037, 0.852], [2.704, 0.823, 2.516], [0.653, 2.372, 1.002], [1.387, 7.627, 3.417], [6.889, 3.694, 7.494], [8.797, 2.563, 9.36], [9.025, 0.064, 9.862], [7.922, 5.239, 3.866], [1.404, 9.52, 0.251], [2.698, 3.509, 1.739], [4.966, 3.506, 0.181], [5.072, 6.561, 0.161], [0.064, 1.872, 6.803], [4.381, 6.139, 2.707], [8.52, 2.73, 5.21], [9.335, 3.413, 2.751], [6.924, 8.704, 5.951], [9.839, 4.69, 8.25], [3.133, 7.4, 5.253], [4.446, 9.176, 0.055], [6.461, 8.72, 3.333], [4.192, 9.061, 7.321], [0.963, 2.187, 4.018]], "Ti": [[8.263, 8.466, 1.871], [5.238, 10.086, 6.08], [10.12, 6.207, 7.0], [2.887, 10.035, 1.037]]}}, "run_times": ["melt and quench on the learned potential PET-MAD-S 1.6 (with VASP's single points, to correct its pressure), 6 runs (98 to 103 atoms): 6,436 to 7,456 s each on 4 vCPUs (AMD EPYC).", "r²SCAN+rVV10 relaxation in VASP, 6 runs (98 to 103 atoms): 226 to 747 s each on 16 vCPUs (AMD EPYC, Intel Xeon).", "r²SCAN response to a field in VASP, 4 runs (98 atoms): 541 to 2,013 s each on 16 vCPUs (AMD EPYC, Intel Xeon).", "r²SCAN+rVV10 force constants in VASP, 4 runs (98 atoms): 484 to 918 s each on 16 vCPUs (AMD EPYC).", "r²SCAN+rVV10 elastic constants in VASP, 6 runs (98 to 103 atoms): 576 to 1,250 s each on 16 vCPUs (AMD EPYC, Intel Xeon).", "HSE06 levels in VASP, 4 runs (98 atoms): 160 to 258 s each on 16 vCPUs (AMD EPYC, Intel Xeon).", "r²SCAN optical spectrum in VASP, 4 runs (98 atoms): 367 to 786 s each on 16 vCPUs (AMD EPYC, Intel Xeon)."]}